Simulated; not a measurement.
{"formula": "CaLa2Ta2N6", "space_group": "I4/mmm", "property": "Bader charges", "method": {"name": "r²SCAN, with Bader's analysis of the density", "program": "our DFT code", "known_error": "In our tests on over 100 crystals, our DFT code's and VASP's mean charges of an element differed by 0.01 e in the median, and by about 0.3 e at most, in perchlorates, where our DFT code's match a calculation with all the electrons."}, "notes": ["Sites are numbered by element in the order of the structure's list, and are given only where an element's atoms differ by 0.05 e or more.", "A Bader charge is not an oxidation state: in a salt it's usually smaller, and in an alloy it also counts how the atoms share the space.", "Our own script averages the atoms' charges, and gives any maximum of the density on a bond between two like atoms of a non-metal or metalloid to those atoms.", "The values leave out spin–orbit coupling."], "caution": "The crystal's structure or ground state is in some doubt; see the notes after the results.", "values": {"mean_charges_e": {"Ca": 1.54, "La": 1.9, "Ta": 2.45, "N": -1.7}, "charges_of_unlike_sites_e": {"N1": -1.66, "N2": -1.73}, "mean_basin_volumes_Å3": {"Ca": 11.9, "La": 19.4, "Ta": 11.1, "N": 15.0}}, "structure": {"cell": {"a": 4.051, "c": 19.847}, "sites": [["Ca", "2a", 0, 0, 0], ["La", "4e", 0, 0, 0.1781], ["Ta", "4e", 0, 0, 0.4007], ["N", "4e", 0, 0, 0.3041], ["N", "8g", 0, 0.5, 0.0839]], "relaxed_in": "r²SCAN", "starting_structure": "a calculated one, made by putting other elements into a structure from the Materials Project or the Crystallography Open Database and relaxing it with the learned potential PET-OMat"}, "ground_state": {"method": "r²SCAN", "program": "our DFT code", "energy_above_hull_meV_per_atom": 14, "magnetic_order": "none"}, "notes_on_the_results": {"notes": ["The remaining notes are on the crystal's structure and ground state.", "In r²SCAN, a gap as narrow as this crystal's is often half the real one, or less."]}, "run_times": {"this_property": ["Our DFT code, r²SCAN single point with Bader charges (11 atoms, 243 k-points): 16 s on 4 vCPUs (AMD EPYC)."]}}